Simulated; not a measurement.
{"formula": "MgMn2(BO3)2", "space_group": "R3", "property": "electric field gradients and quadrupole couplings", "method": {"name": "r²SCAN+U (U = 1.7 eV on Mn)", "program": "dft", "known_error": "In our tests on 74 crystals, none a known magnet or with a U, 83 quadrupole couplings lay typically 10% from the measured ones, but small ones can be far off, and in four salts with nearly degenerate d orbitals Fe's Mössbauer splittings were mostly 1.6 to 3 times too large."}, "notes": ["The gradients are for atoms at rest. Vzz is the tensor's principal value of largest size. A coupling is the size of eQVzz/h, for the isotope's tabulated quadrupole moment Q (Stone, IAEA, INDC(NDS)-0833, 2021). A site's number counts its element's sites in the structure's order.", "The gradients are those of the magnetic state, whose order, uneven filling of the orbitals or slight distortion can give a site a gradient or an asymmetry that the structure's symmetry forbids. Where it makes a site's atoms differ, the largest is given. An NQR line leaves out the hyperfine field of that order, which would split it.", "The remaining notes are on the crystal's structure and ground state.", "In our tests on oxides of divalent Mn or Ni, the gap in r²SCAN with a U was mostly too narrow, by up to 1.8 eV.", "r²SCAN+U can choose the wrong magnetic order, or give one to a crystal that really has none."], "caution": "Some of these results are doubtful; see the notes after them.", "structure": {"cell": {"a": 4.849, "c": 16.235}, "sites": [["Mg", "3a", 0, 0, 0], ["Mn", "3a", 0, 0, 0.1891], ["Mn", "3a", 0, 0, 0.3767], ["B", "3a", 0, 0, 0.6059], ["B", "3a", 0, 0, 0.766], ["O", "9b", 0.0288, 0.6236, 0.4301], ["O", "9b", 0.0553, 0.373, 0.2746]], "relaxed_in": "r²SCAN+U (U = 1.7 eV on Mn)", "starting_structure": "a calculated one from the Materials Project"}, "values": {"sites": {"Mg": {"Vzz_1e21_V_per_m2": 0.24, "asymmetry": 0.0, "isotope": "25Mg", "quadrupole_coupling_size_MHz": 1.14, "highest_NQR_line_MHz": 0.341}, "Mn1": {"Vzz_1e21_V_per_m2": -2.95, "asymmetry": 0.0, "isotope": "55Mn", "quadrupole_coupling_size_MHz": 23.6, "highest_NQR_line_MHz": 7.07}, "Mn2": {"Vzz_1e21_V_per_m2": 2.13, "asymmetry": 0.0, "isotope": "55Mn", "quadrupole_coupling_size_MHz": 17.0, "highest_NQR_line_MHz": 5.09}, "B1": {"Vzz_1e21_V_per_m2": 2.76, "asymmetry": 0.0, "Vzz_axis": "along c", "isotope": "11B", "quadrupole_coupling_size_MHz": 2.71, "highest_NQR_line_MHz": 1.35}, "B2": {"Vzz_1e21_V_per_m2": 2.8, "asymmetry": 0.0, "Vzz_axis": "along c", "isotope": "11B", "quadrupole_coupling_size_MHz": 2.75, "highest_NQR_line_MHz": 1.37}, "O1": {"Vzz_1e21_V_per_m2": -5.7, "asymmetry": 0.97, "isotope": "17O", "quadrupole_coupling_size_MHz": 3.53, "highest_NQR_line_MHz": 0.938}, "O2": {"Vzz_1e21_V_per_m2": -6.0, "asymmetry": 0.95, "isotope": "17O", "quadrupole_coupling_size_MHz": 3.71, "highest_NQR_line_MHz": 0.989}}}, "ground_state": {"method": "r²SCAN+U", "program": "dft", "energy_above_hull_meV_per_atom": 37, "magnetic_order": "ferrimagnetic"}, "notes_on_the_results": {"notes": ["By Löwdin's projections, B1's p orbital along the axis of Vzz holds 0.54 electrons, and the two across it 0.64 each on average; B2's p orbital along the axis of Vzz holds 0.53 electrons, and the two across it 0.64 each on average. These counts move charge from anions to cations, so they compare only between sites with like neighbours, and to about 0.03 electron. In our tests an imbalance of under 0.2 electron followed the gradient poorly.", "Where the asymmetry is near 1, Vzz's sign and axis say little.", "The remaining notes are on the crystal's structure and ground state.", "The crystal's relaxation moved far from the starting structure.", "The crystal's relaxation began in space group P1 with 11 atoms in the primitive cell, and ended within 0.03 Å of the higher symmetry of space group R3."]}, "run_times": {"this_property": ["r²SCAN+U single point with electric field gradients (11 atoms, 360 k-points, spin-polarised): 31 s on 16 vCPUs (AMD EPYC).", "r²SCAN+U single point (11 atoms, 360 k-points, spin-polarised): 34 s on 16 vCPUs (AMD EPYC).", "Together these used 17 vCPU-minutes."]}}